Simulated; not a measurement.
{"formula": "MnSe2I12", "space_group": "C2/m", "property": "lattice thermal conductivity", "of": {"temperature_K": 300}, "method": {"name": "harmonic phonons by finite displacements in r²SCAN+U+rVV10", "program": "Our DFT code for the forces and phonopy 4.13 for the interpolation, with our own scripts for the force constants and sums", "known_error": "In our tests of r²SCAN, 11 of 136 crystals with a measured structure had an imaginary mode, and in 7 crystals whose lowest mode was at 20i to 73i cm⁻¹, VASP's lay within 9 cm⁻¹ of it."}, "notes": ["The electrons are smeared by 0.15 eV, which weakens any anomaly that comes from the Fermi surface.", "r²SCAN can invent an imaginary mode in a magnetic metal: in our test it gave a stable ferromagnet (hcp Co) a large one, in two programs.", "The k-points can move a metal's low modes far: in our tests a denser mesh raised one by half in one metal, and made a large imaginary one real in another.", "Wavevectors q are in the reciprocal axes of the conventional cell.", "The values leave out spin–orbit coupling.", "The remaining notes are on the crystal's structure and ground state.", "r²SCAN+U+rVV10 can choose the wrong magnetic order, or give one to a crystal that really has none."], "caution": "Some of these results are doubtful; see the notes after them.", "values": {"conductivity_W_per_m_K": null}, "structure": {"cell": {"a": 13.143, "b": 12.702, "c": 8.37, "beta": 93.43}, "sites": [["Mn", "2a", 0, 0, 0], ["Se", "4i", 0.2784, 0, 0.7657], ["I", "4i", 0.2163, 0, 0.4505], ["I", "4i", 0.2309, 0, 0.0969], ["I", "8j", 0.0442, 0.1507, 0.7688], ["I", "8j", 0.0981, 0.3326, 0.2236]], "relaxed_in": "r²SCAN+U+rVV10 (U = 1.7 eV on Mn)", "starting_structure": "a calculated one, made by putting other elements into a structure from the Materials Project or the Crystallography Open Database and relaxing it with the learned potential PET-OMat"}, "ground_state": {"method": "r²SCAN+U+rVV10", "program": "our DFT code", "energy_above_hull_meV_per_atom": 100, "magnetic_order": "ferromagnetic", "kind_of_order_is_decided_in_this_method": false}, "notes_on_the_results": {"notes": ["No conductivity was calculated, since the Boltzmann equation needs every phonon to be real.", "There are imaginary modes at 7 of the 7 wavevectors that were calculated. The lowest calculated mode is 91i cm⁻¹ at q = (0, 0, 1/3). It has 81% of its kinetic energy on I and 16% on Se. I moves furthest. So the crystal, as calculated, would distort at 0 K, unless zero-point motion prevents it. Heat can make such a structure stable, which harmonic phonons can't show.", "The remaining notes are on the crystal's structure and ground state.", "The crystal's relaxation moved far from the starting structure.", "The crystal's relaxation began in space group R-3m with 15 atoms in the primitive cell, and didn't keep that symmetry.", "The crystal's strongest bonds, judged by their lengths, formed layers before its relaxation, and now form a three-dimensional network.", "The magnetic order is undecided, since the orders that were compared may have ended in different structures or states.", "The crystal comes out as a metal with its U, which suits insulators: a U favours moments, and an order of charges or orbitals that would open a gap can be missed."]}, "run_times": {"this_property": ["Our DFT code, r²SCAN+U+rVV10 single point, 199 runs (spin-polarised): from 57 s (15 atoms, 64 k-points) to 14 min (30 atoms, 64 k-points) on 16 vCPUs, summing to 14 h.", "phonopy, phonon spectrum and thermal properties from given force constants (15 atoms): 2 s on 4 vCPUs (AMD EPYC).", "phonopy, phonon density of states from given force constants (15 atoms): 1 s on 4 vCPUs (AMD EPYC).", "Together these used 232 vCPU-hours."]}}